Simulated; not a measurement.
{"formula": "La2Ni3Zn5", "space_group": "P-4m2", "property": "plasma frequency and Fermi velocity", "method": {"name": "r²SCAN", "program": "The DFT code and BoltzTraP2 26.3.1", "known_error": "In our tests on 28 metals, its plasma frequencies missed the measured ones by 13% in the median and were mostly too high, most of all in the magnets Fe and FeSn, at 1.7 and 2.6 times the measured."}, "notes": ["BoltzTraP2 interpolated the bands from 767 irreducible k-points. The sums over the Fermi surface are at 300 K, without spin–orbit coupling. The plasma frequency is Drude's, unscreened. All electrons are taken to have one mean free path λ, which isn't calculated. Correlations that make electrons heavier are left out."], "structure": {"cell": {"a": 3.993, "c": 11.036}, "sites": [["La", "2g", 0, 0.5, 0.2245], ["Ni", "1a", 0, 0, 0], ["Ni", "2g", 0, 0.5, 0.8713], ["Zn", "1b", 0.5, 0.5, 0], ["Zn", "1c", 0.5, 0.5, 0.5], ["Zn", "1d", 0, 0, 0.5], ["Zn", "2g", 0, 0.5, 0.6467]], "relaxed_in": "r²SCAN", "starting_structure": "a calculated one from the Alexandria database"}, "values": {"plasma_frequency_eV": 4.4, "rms_fermi_velocity_1e5_m_per_s": 5.25, "resistivity_times_mean_free_path_1e-16_ohm_m2": 15.0, "lowest_plasma_frequency_eV": 1.98, "highest_plasma_frequency_eV": 5.2, "resistivity_times_mean_free_path_along_best_axis_1e-16_ohm_m2": 11.1, "resistivity_times_mean_free_path_along_worst_axis_1e-16_ohm_m2": 52.2}, "ground_state": {"method": "r²SCAN", "program": "dft", "energy_above_hull_meV_per_atom": 99, "magnetic_order": "none"}, "notes_on_the_results": {"notes": ["The plasma frequency is 5.20 eV in the ab plane and 1.98 along c, with a root mean square of 4.40. On their own k-mesh, these sums have 0.47 states per eV and atom at the Fermi level.", "The resistivity times λ is 11.1 × 10⁻¹⁶ Ω m² in the ab plane and 52.2 along c, with a harmonic mean of 15.0."]}, "run_times": {"this_property": ["r²SCAN single point with band energies (10 atoms, 256 k-points, bands at 50 k-points): 19 s on 4 vCPUs (AMD EPYC).", "r²SCAN single point with band energies, 6 runs (10 atoms, 256 k-points): from 13 s (bands at 126 k-points) to 31 s (bands at 767 k-points) on 16 vCPUs (AMD EPYC), summing to 2.3 min.", "BoltzTraP2, band interpolation and Boltzmann transport, 4 runs (10 atoms, 9 bands): from 4 s (50 irreducible k-points) to 8 s (767 irreducible k-points) on 4 vCPUs (AMD EPYC), summing to 22 s.", "Together these used 39 vCPU-minutes."]}}